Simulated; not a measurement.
{"material": "WIr on GaN(000-1)", "family": "contacts to nitride semiconductors", "design": {"semiconductor": "GaN", "face": "(000-1)", "contact": "WIr"}, "name": "WIr on GaN(000-1)", "semiconductor": "GaN", "semiconductor_face": "(000-1)", "contact": "WIr", "contact_structure": "relaxed from COD 1523681", "contact_space_group": "Pmma", "spin": "none, so any magnetic order is left out", "terminating_element": null, "segregated_element": null, "method": "Periodic cells of alternating semiconductor and contact, each with two interfaces and its own orientation of the contact, which takes the strain. The learned potential PET-MAD chose each cell's endings and arrangement. Our DFT code then relaxed all but the semiconductor's middle in r²SCAN (PAW, 480 eV). A barrier joins r²SCAN's Fermi level to the bulk's HSE06 band edges through the electrostatic potential in that middle, with spin–orbit coupling in the valence edge. It is the named face's, and the interface energy is the mean of that face's and the opposite one's. The interface energy is against the bulk semiconductor and the strained contact, whose strain energy is the learned potential's, at the chemical potentials given, which are in the middle of any range that is left free, and against the pure element for any added atoms. That with no reservoir has each cell at the potentials that favour it least, of those that the two crystals allow. A relaxation has settled once its forces are under 0.12 eV/Å and the next step promises under 0.03 eV, or once they are under 0.35 eV/Å and two steps have gained under 0.03 eV.", "check_against_measurements": {"summary": "This method failed its comparison with measurements on such contacts. Against published electron barriers of 13 contacts on GaN and AlN, it was 1.16 eV off (root mean square), though studies of n-type and p-type layers differ by more than that among themselves. Within one study, the difference between two contacts was 1.00 eV off, which is worse than the 0.42 eV of predicting none. AlGaN₂, BN, most compounds and interface energies are unchecked. That comparison came before the search was made to favour stoichiometric faces, and a rerun of most of its cases was still worse than predicting none. The calculated gaps of GaN and AlN are 3.15 and 5.61 eV, against a measured 3.43 (Liu et al., MRS Proceedings) and 6.02 (Physical Review B 82, 075208, 2010). So these values are this method's, and aren't known to be a real contact's.", "properties": {}}, "notes": ["on this polar face the barrier is rough, as the potential's slope in the semiconductor's middle is followed in a straight line to the face", "every interface is clean and at 0 K; the search lets the outer 3 to 4 Å of each crystal mix, which for a reactive metal can take up most or all of the contact, as that may be only 11 Å thick", "the search is short and can miss the lowest arrangement, and the barriers have no image lowering or band bending", "the k-mesh is shifted to leave out the zone's centre, so states at a band's very edge aren't sampled; a negative barrier means that the Fermi level lies in the band, and its size is rough", "VASP supplied the band edges' small steps from the k-mesh to the true extrema, and the spin–orbit shift", "in choosing the cells, any more or less N than a stoichiometric face has was priced at whichever end of the semiconductor's range of chemical potentials favours it least", "the search could add or remove outer atoms, so the element that meets the contact needn't be the one that usually ends this face"], "electron_barrier_eV": 1.48, "hole_barrier_eV": 1.68, "hse06_band_gap_eV": 3.15, "interface_energy_J_per_m2": 2.56, "interface_energy_with_no_reservoir_J_per_m2": 2.67, "values_are": "means over the cells", "cells_without_a_result": 0, "barrier_standard_error_eV": 0.49, "barrier_standard_error_is": "from these cells' scatter", "chemical_potentials_against_the_elements_eV": {"Ga": -0.65, "N": -0.65, "W": -0.3, "Ir": -0.3}, "cells": [{"contact_face": "(100)", "contact_strains_percent": [-0.2, -0.9], "area_angstrom2": 26.4, "formula": "Ga27Ir12N27W11", "electron_barrier_eV": 0.99, "hole_barrier_eV": 2.17, "interface_energy_J_per_m2": 2.49, "rough_electron_barrier_at_the_opposite_face_eV": 1.77, "k_mesh": [6, 6, 1], "largest_force_eV_per_angstrom": 0.117, "relaxation_settled": true, "thickest_mixed_layer_angstrom": 0.0, "contact_atoms": 23, "contact_atoms_over_3.6_angstrom_from_the_semiconductors": 16, "structure_from_the_learned_potential": {"lattice_angstrom": [[4.783, 2.761, 0.0], [-4.783, 2.761, 0.0], [-0.32, -1.279, 37.059]], "species": ["Ir", "Ir", "W", "W", "W", "Ir", "Ir", "W", "Ga", "Ga", "Ga", "N", "N", "N", "Ga", "Ga", "Ga", "N", "N", "N", "Ga", "Ga", "Ga", "N", "N", "N", "Ga", "Ga", "Ga", "N", "N", "N", "Ga", "Ga", "Ga", "N", "N", "N", "Ga", "Ga", "Ga", "N", "N", "N", "Ga", "Ga", "Ga", "N", "N", "N", "Ga", "Ga", "Ga", "N", "N", "N", "Ga", "Ga", "Ga", "N", "N", "N", "Ir", "W", "Ir", "W", "W", "Ir", "Ir", "Ir", "Ir", "W", "W", "Ir", "Ir", "W", "W"], "cartesian_positions_angstrom": [[2.178, 1.982, -15.439], [-0.201, 0.593, -15.426], [-0.207, 3.355, -15.43], [-2.597, 1.997, -15.416], [-1.006, 4.751, -13.291], [1.348, 3.436, -13.23], [-1.048, 2.055, -13.21], [-3.443, 3.4, -13.242], [-1.565, 2.75, -10.765], [1.608, 2.774, -10.754], [0.002, 0.009, -10.711], [-3.171, 3.681, -10.09], [-1.587, 0.921, -10.032], [0.004, 3.686, -10.036], [-3.185, 3.677, -8.104], [-0.002, 3.678, -8.091], [-1.596, 0.919, -8.086], [0.004, -0.001, -7.463], [1.593, 2.752, -7.464], [-1.598, 2.76, -7.46], [-1.595, 2.761, -5.505], [0.003, 0.0, -5.507], [1.594, 2.758, -5.507], [-3.188, 3.68, -4.869], [3.188, 3.68, -4.872], [0.0, 3.681, -4.872], [-3.188, 3.682, -2.917], [3.188, 3.682, -2.917], [0.0, 3.682, -2.917], [-1.594, 2.761, -2.277], [0.0, 0.0, -2.277], [1.594, 2.761, -2.277], [-1.594, 2.761, -0.32], [0.0, 0.0, -0.32], [1.594, 2.761, -0.32], [-3.188, 3.682, 0.32], [3.188, 3.682, 0.32], [0.0, 3.682, 0.32], [-3.188, 3.682, 2.277], [3.188, 3.682, 2.277], [0.0, 3.682, 2.277], [-1.594, 2.761, 2.917], [0.0, 0.0, 2.917], [1.594, 2.761, 2.917], [-1.593, 2.766, 4.865], [0.002, 0.001, 4.859], [1.594, 2.763, 4.865], [-3.192, 3.682, 5.513], [3.191, 3.683, 5.503], [0.001, 3.687, 5.516], [3.197, 3.679, 7.442], [-3.197, 3.679, 7.458], [0.001, 3.696, 7.462], [-1.594, 2.753, 8.085], [1.604, 2.767, 8.089], [-0.01, 0.01, 8.139], [-1.596, 2.785, 10.016], [1.584, 2.75, 10.022], [0.005, 0.007, 10.109], [-0.007, 3.668, 10.622], [-3.167, 3.692, 10.644], [-1.613, 0.94, 10.786], [0.204, 3.437, 12.678], [-2.216, 1.296, 12.664], [-2.988, 3.653, 12.748], [-1.365, 3.545, 14.846], [0.949, 4.954, 14.931], [3.426, 3.538, 14.924], [1.0, 2.2, 14.936], [-0.534, 4.846, 17.148], [-2.908, 3.455, 17.146], [-0.521, 2.099, 17.15], [1.862, 3.471, 17.122], [3.408, 3.547, 19.377], [1.017, 2.176, 19.376], [1.028, 4.916, 19.369], [-1.369, 3.53, 19.382]]}, "structure_relaxed_in_r2scan": {"lattice_angstrom": [[4.783, 2.761, 0.0], [-4.783, 2.761, 0.0], [-0.319, -1.276, 37.068]], "species": ["Ir", "Ir", "W", "W", "W", "Ir", "Ir", "W", "Ga", "Ga", "Ga", "N", "N", "N", "Ga", "Ga", "Ga", "N", "N", "N", "Ga", "Ga", "Ga", "N", "N", "N", "Ga", "Ga", "Ga", "N", "N", "N", "Ga", "Ga", "Ga", "N", "N", "N", "Ga", "Ga", "Ga", "N", "N", "N", "Ga", "Ga", "Ga", "N", "N", "N", "Ga", "Ga", "Ga", "N", "N", "N", "Ga", "Ga", "Ga", "N", "N", "N", "Ir", "W", "Ir", "W", "W", "Ir", "Ir", "Ir", "Ir", "W", "W", "Ir", "Ir", "W", "W"], "cartesian_positions_angstrom": [[2.19, 1.984, -15.449], [-0.196, 0.592, -15.434], [-0.189, 3.346, -15.396], [-2.577, 1.984, -15.397], [-1.01, 4.76, -13.323], [1.35, 3.454, -13.199], [-1.036, 2.051, -13.191], [-3.432, 3.404, -13.279], [-1.565, 2.753, -10.768], [1.603, 2.785, -10.745], [0.001, 0.01, -10.728], [-3.175, 3.684, -10.097], [-1.587, 0.922, -10.031], [-0.002, 3.692, -10.031], [-3.189, 3.678, -8.119], [-0.006, 3.682, -8.097], [-1.596, 0.92, -8.096], [0.003, 0.003, -7.455], [1.591, 2.753, -7.461], [-1.602, 2.763, -7.454], [-1.598, 2.762, -5.509], [0.002, 0.001, -5.509], [1.593, 2.757, -5.512], [-3.189, 3.682, -4.86], [3.187, 3.681, -4.866], [-0.0, 3.681, -4.866], [-3.188, 3.682, -2.917], [3.188, 3.682, -2.917], [0.0, 3.682, -2.917], [-1.594, 2.761, -2.277], [0.0, 0.0, -2.277], [1.594, 2.761, -2.277], [-1.594, 2.761, -0.32], [0.0, 0.0, -0.32], [1.594, 2.761, -0.32], [-3.188, 3.682, 0.32], [3.188, 3.682, 0.32], [0.0, 3.682, 0.32], [-3.188, 3.682, 2.277], [3.188, 3.682, 2.277], [0.0, 3.682, 2.277], [-1.594, 2.761, 2.917], [0.0, 0.0, 2.917], [1.594, 2.761, 2.917], [-1.594, 2.764, 4.87], [0.0, -0.0, 4.864], [1.592, 2.761, 4.869], [-3.192, 3.681, 5.509], [3.19, 3.681, 5.498], [-0.0, 3.686, 5.512], [3.195, 3.677, 7.444], [-3.199, 3.676, 7.462], [0.001, 3.693, 7.467], [-1.595, 2.751, 8.075], [1.604, 2.763, 8.081], [-0.013, 0.009, 8.131], [-1.602, 2.79, 10.018], [1.571, 2.742, 10.029], [-0.002, 0.006, 10.118], [-0.01, 3.668, 10.615], [-3.175, 3.687, 10.645], [-1.624, 0.94, 10.794], [0.19, 3.44, 12.687], [-2.247, 1.32, 12.666], [-2.981, 3.649, 12.768], [-1.335, 3.547, 14.893], [0.955, 4.938, 14.946], [3.432, 3.532, 14.888], [0.999, 2.201, 14.945], [-0.529, 4.862, 17.147], [-2.902, 3.463, 17.14], [-0.523, 2.085, 17.167], [1.881, 3.482, 17.135], [3.42, 3.552, 19.406], [1.03, 2.175, 19.395], [1.042, 4.917, 19.356], [-1.352, 3.525, 19.366]]}}, {"contact_face": "(101)", "contact_strains_percent": [-0.2, -2.9], "area_angstrom2": 35.2, "formula": "Ga34Ir16N34W14", "electron_barrier_eV": 1.97, "hole_barrier_eV": 1.18, "interface_energy_J_per_m2": 2.63, "rough_electron_barrier_at_the_opposite_face_eV": -0.91, "depth_of_the_deepest_atom_whose_bonding_differs_from_the_bulks_angstrom": 5.5, "k_mesh": [6, 4, 1], "largest_force_eV_per_angstrom": 0.109, "relaxation_settled": true, "thickest_mixed_layer_angstrom": 0.0, "contact_atoms": 30, "contact_atoms_over_3.6_angstrom_from_the_semiconductors": 20, "structure_from_the_learned_potential": {"lattice_angstrom": [[4.783, 2.761, 0.0], [-3.188, 5.523, 0.0], [-2.777, 0.047, 35.288]], "species": ["W", "W", "Ir", "Ir", "Ir", "Ir", "W", "W", "Ga", "Ga", "N", "N", "N", "Ga", "Ga", "Ga", "Ga", "N", "N", "N", "Ga", "Ga", "Ga", "Ga", "N", "N", "N", "N", "Ga", "Ga", "Ga", "Ga", "N", "N", "N", "N", "Ga", "Ga", "Ga", "Ga", "N", "N", "N", "N", "Ga", "Ga", "Ga", "Ga", "N", "N", "N", "N", "Ga", "Ga", "Ga", "Ga", "N", "N", "N", "N", "Ga", "Ga", "Ga", "Ga", "N", "N", "N", "N", "Ga", "Ga", "Ga", "Ga", "N", "N", "N", "N", "Ir", "Ir", "Ir", "Ir", "W", "W", "W", "W", "Ir", "Ir", "Ir", "Ir", "W", "W", "W", "W", "Ir", "Ir", "Ir", "Ir", "W", "W"], "cartesian_positions_angstrom": [[1.539, 2.872, -14.133], [-0.839, 1.494, -14.122], [-1.853, 6.028, -12.811], [0.528, 7.402, -12.856], [1.891, 5.024, -12.494], [-0.489, 3.654, -12.458], [1.727, 2.703, -11.283], [-0.686, 1.318, -11.293], [2.316, 7.001, -10.905], [-0.024, 5.571, -10.841], [2.909, 3.385, -9.892], [0.497, 2.044, -9.765], [-0.059, 5.48, -8.804], [1.717, 6.522, -8.523], [1.468, 1.005, -8.36], [3.17, 3.646, -8.057], [0.037, 3.487, -8.41], [-1.611, 2.778, -7.572], [-3.168, 5.478, -7.524], [1.585, 2.75, -7.41], [-1.598, 2.759, -5.619], [-0.0, 5.522, -5.209], [-0.002, -0.008, -5.592], [1.604, 2.77, -5.521], [1.606, 6.442, -4.918], [-1.607, 6.437, -4.901], [3.207, 3.694, -4.907], [-0.016, 3.671, -4.907], [1.594, 6.443, -2.917], [-1.594, 6.443, -2.917], [3.188, 3.682, -2.917], [0.0, 3.682, -2.917], [-1.594, 2.761, -2.277], [0.0, 5.522, -2.277], [0.0, 0.0, -2.277], [1.594, 2.761, -2.277], [-1.594, 2.761, -0.32], [0.0, 5.522, -0.32], [0.0, 0.0, -0.32], [1.594, 2.761, -0.32], [1.594, 6.443, 0.32], [-1.594, 6.443, 0.32], [3.188, 3.682, 0.32], [0.0, 3.682, 0.32], [1.594, 6.443, 2.277], [-1.594, 6.443, 2.277], [3.188, 3.682, 2.277], [0.0, 3.682, 2.277], [-1.594, 2.761, 2.917], [0.0, 5.522, 2.917], [0.0, 0.0, 2.917], [1.594, 2.761, 2.917], [-1.592, 2.763, 4.874], [0.0, 5.53, 4.872], [0.003, -0.002, 4.865], [1.592, 2.766, 4.867], [1.596, 6.445, 5.515], [-1.6, 6.449, 5.507], [3.192, 3.676, 5.5], [0.001, 3.689, 5.51], [3.202, 3.659, 7.444], [1.577, 0.937, 7.456], [0.003, 3.701, 7.464], [1.595, 6.443, 7.472], [3.2, 5.495, 8.062], [-0.025, 5.55, 8.095], [1.598, 2.778, 8.104], [-3.181, 5.519, 8.131], [-1.547, 2.693, 9.99], [-0.05, 5.612, 10.05], [1.601, 2.811, 10.06], [-3.146, 5.496, 10.107], [-0.029, 3.734, 10.568], [1.637, 6.373, 10.593], [1.541, 1.015, 10.769], [3.219, 3.625, 10.774], [1.987, 5.651, 12.517], [-0.306, 4.099, 12.552], [1.178, 1.56, 12.824], [3.451, 3.145, 12.856], [-2.327, 4.849, 14.051], [0.06, 6.226, 14.053], [1.424, 3.851, 14.481], [-0.965, 2.474, 14.482], [3.598, 2.853, 15.725], [1.2, 1.482, 15.736], [1.768, 6.026, 16.193], [-0.63, 4.659, 16.198], [1.56, 3.627, 17.366], [-0.832, 2.246, 17.366], [-0.299, 6.845, 17.869], [-2.693, 5.462, 17.868], [1.886, 5.815, 19.025], [-0.505, 4.436, 19.03], [3.234, 3.486, 19.537], [0.843, 2.104, 19.53], [-0.163, 6.618, 20.685], [-2.563, 5.236, 20.676]]}, "structure_relaxed_in_r2scan": {"lattice_angstrom": [[4.783, 2.761, 0.0], [-3.188, 5.523, 0.0], [-2.773, 0.074, 35.295]], "species": ["W", "W", "Ir", "Ir", "Ir", "Ir", "W", "W", "Ga", "Ga", "N", "N", "N", "Ga", "Ga", "Ga", "Ga", "N", "N", "N", "Ga", "Ga", "Ga", "Ga", "N", "N", "N", "N", "Ga", "Ga", "Ga", "Ga", "N", "N", "N", "N", "Ga", "Ga", "Ga", "Ga", "N", "N", "N", "N", "Ga", "Ga", "Ga", "Ga", "N", "N", "N", "N", "Ga", "Ga", "Ga", "Ga", "N", "N", "N", "N", "Ga", "Ga", "Ga", "Ga", "N", "N", "N", "N", "Ga", "Ga", "Ga", "Ga", "N", "N", "N", "N", "Ir", "Ir", "Ir", "Ir", "W", "W", "W", "W", "Ir", "Ir", "Ir", "Ir", "W", "W", "W", "W", "Ir", "Ir", "Ir", "Ir", "W", "W"], "cartesian_positions_angstrom": [[1.542, 2.839, -14.097], [-0.841, 1.449, -14.07], [-1.859, 6.004, -12.803], [0.528, 7.38, -12.826], [1.911, 5.006, -12.524], [-0.488, 3.634, -12.48], [1.726, 2.71, -11.274], [-0.666, 1.32, -11.282], [2.322, 6.994, -10.906], [-0.036, 5.58, -10.901], [2.925, 3.378, -9.899], [0.511, 2.047, -9.755], [-0.053, 5.483, -8.787], [1.726, 6.54, -8.532], [1.462, 1.006, -8.368], [3.16, 3.647, -8.078], [0.034, 3.486, -8.424], [-1.612, 2.776, -7.553], [-3.178, 5.49, -7.5], [1.583, 2.755, -7.397], [-1.602, 2.757, -5.627], [-0.003, 5.523, -5.25], [-0.011, -0.004, -5.595], [1.603, 2.773, -5.527], [1.602, 6.442, -4.901], [-1.607, 6.438, -4.884], [3.201, 3.696, -4.879], [-0.02, 3.676, -4.89], [1.594, 6.443, -2.917], [-1.594, 6.443, -2.917], [3.188, 3.682, -2.917], [0.0, 3.682, -2.917], [-1.594, 2.761, -2.277], [0.0, 5.522, -2.277], [0.0, 0.0, -2.277], [1.594, 2.761, -2.277], [-1.594, 2.761, -0.32], [0.0, 5.522, -0.32], [0.0, 0.0, -0.32], [1.594, 2.761, -0.32], [1.594, 6.443, 0.32], [-1.594, 6.443, 0.32], [3.188, 3.682, 0.32], [0.0, 3.682, 0.32], [1.594, 6.443, 2.277], [-1.594, 6.443, 2.277], [3.188, 3.682, 2.277], [0.0, 3.682, 2.277], [-1.594, 2.761, 2.917], [0.0, 5.522, 2.917], [0.0, 0.0, 2.917], [1.594, 2.761, 2.917], [-1.59, 2.751, 4.89], [0.002, 5.519, 4.889], [0.006, -0.015, 4.883], [1.594, 2.755, 4.882], [1.6, 6.431, 5.51], [-1.596, 6.439, 5.498], [3.196, 3.665, 5.489], [0.004, 3.679, 5.5], [3.21, 3.641, 7.455], [1.585, 0.922, 7.469], [0.01, 3.683, 7.474], [1.608, 6.42, 7.492], [3.216, 5.475, 8.056], [-0.016, 5.528, 8.082], [1.603, 2.764, 8.089], [-3.172, 5.498, 8.106], [-1.532, 2.642, 10.013], [-0.057, 5.59, 10.062], [1.608, 2.778, 10.079], [-3.135, 5.471, 10.111], [-0.024, 3.709, 10.592], [1.65, 6.336, 10.543], [1.545, 0.986, 10.732], [3.233, 3.584, 10.744], [1.9, 5.808, 12.533], [-0.299, 4.085, 12.573], [1.14, 1.606, 12.885], [3.413, 3.192, 12.862], [-2.343, 4.899, 14.085], [0.024, 6.269, 14.082], [1.428, 3.881, 14.446], [-0.987, 2.482, 14.442], [3.578, 2.888, 15.743], [1.16, 1.558, 15.76], [1.738, 6.081, 16.228], [-0.664, 4.726, 16.212], [1.536, 3.688, 17.38], [-0.862, 2.303, 17.38], [-0.313, 6.863, 17.895], [-2.698, 5.482, 17.9], [1.879, 5.838, 19.083], [-0.506, 4.453, 19.093], [3.217, 3.524, 19.546], [0.829, 2.143, 19.534], [-0.174, 6.657, 20.679], [-2.572, 5.284, 20.677]]}}], "notes_on_the_results": {"notes": ["the search could add or remove atoms at the chemical potentials given, as if from a reservoir, and the interface energy includes what that gained; had the two crystals been their only source, with pure elements left over, the same cells would give 2.67 J/m², or less if those elements reacted in turn"]}, "run_times": ["structure search with the learned potential PET-MAD, 2 runs (77 to 98 atoms): 490 to 605 s each on 16 vCPUs (AMD EPYC).", "r²SCAN relaxation in our DFT code, 2 runs (77 to 98 atoms): 103 to 114 s each on 16 vCPUs (AMD EPYC, Intel Xeon).", "r²SCAN single point in our DFT code (77 atoms): 249 s on 16 vCPUs (AMD EPYC).", "r²SCAN single point in our DFT code (98 atoms): 84 s on 16 vCPUs (AMD EPYC)."]}